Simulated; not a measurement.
{"formula": "ScZrCSe", "space_group": "P6_3mc", "property": "Bader charges", "method": {"name": "r²SCAN, with Bader's analysis of the density", "program": "our DFT code", "known_error": "In our tests on over 100 crystals, our DFT code's and VASP's mean charges of an element differed by 0.01 e in the median, and by about 0.3 e at most, in perchlorates, where our DFT code's match a calculation with all the electrons."}, "notes": ["A Bader charge is not an oxidation state: in a salt it's usually smaller, and in an alloy it also counts how the atoms share the space.", "Our own script averages the atoms' charges, and gives any maximum of the density on a bond between two like atoms of a non-metal or metalloid to those atoms.", "Electrons between the atoms, as in an electride, count as an atom's unless the density has a maximum there."], "values": {"mean_charges_e": {"Sc": 1.68, "Zr": 1.86, "C": -2.22, "Se": -1.32}, "mean_basin_volumes_Å3": {"Sc": 10.2, "Zr": 12.9, "C": 17.2, "Se": 25.2}}, "structure": {"cell": {"a": 3.486, "c": 12.466}, "sites": [["Sc", "2b", "1/3", "2/3", 0], ["Zr", "2b", "1/3", "2/3", 0.3053], ["C", "2a", 0, 0, 0.4003], ["Se", "2b", "1/3", "2/3", 0.6519]], "relaxed_in": "r²SCAN", "starting_structure": "a calculated one from the Open Quantum Materials Database"}, "ground_state": {"method": "r²SCAN", "program": "our DFT code", "energy_above_hull_meV_per_atom": 45, "magnetic_order": "none"}, "run_times": {"this_property": ["Our DFT code, r²SCAN single point with Bader charges (8 atoms, 784 k-points): 35 s on 4 vCPUs (Intel Xeon)."]}}